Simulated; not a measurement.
{"step": "P2* → 2 P*", "face": "Mo(110)", "about": "Part of a survey of atoms and small clusters of C, B, Si and P, some with N or O, which a precursor or co-reactant might leave in the thermal atomic layer deposition of Mo on itself. The slab was cut from the crystal at rev-vdW-DF2's lattice (a = 3.149 Å), and is 6.7 Å thick, with its lowest 50% of atoms held. In rev-vdW-DF2's tests of this slab with Cl, CO and an adatom, a finer k-mesh than the energies' moved an energy of adsorption by up to 0.03 eV (1.5%), a wider cell (where the site was the same) by 0.02 eV (0.8%), and more held layers by 0.02 eV (0.9%), where the percentages are of those energies' mean size. ", "method": "Plane-wave PAW DFT in our DFT code. rev-vdW-DF2 made the structures and vibrations, from starts that learned potentials proposed, and r²SCAN+rVV10, optB88-vdW and RPBE are single points on those structures. optB88-vdW is close kin to rev-vdW-DF2, so their agreement shows little, and RPBE has no dispersion, so it binds large fragments too weakly. A star marks what is adsorbed. Each fragment is alone in its cell on a clean face, where a film that grows is crowded and rough. Energies are electronic, with no zero-point energy unless they say so. The slab is Mo64, with its lowest 32 atoms held, in a cell of 1.12 nm² by 22.5 Å, with a dipole correction. Its k-mesh is 2×2 shifted for structures and 3×3 for energies, which are extrapolated from a Gaussian smearing of 0.2 eV. Each energy had a search for lower electronic states. rev-vdW-DF2's also tested for a magnet, and the other methods have spin only where it found one. Wavenumbers are with the slab held still, so by the reduced mass the stretch of a bond to one of its atoms is too low, by up to about half where that atom is much the lighter. Reactants and products are each at their lowest found, and apart, from runs that aren't among those timed here. Atoms count as bonded within 1.22 times the sum of their covalent radii plus 0.1 Å, and hollows of different stacking aren't told apart.", "search": "The learned potential PET-MAD began 18 scans and 40 guesses with the bonds half made, and refined the lowest, which it also tried at 24 other places. Another learned potential climbed from 32 copies of the lowest tops. DFT tried 1 of the lowest paths, and a lower one may exist. Moves between sites and conformers are taken to be faster than the step. One calculator jumped between all these structures, which is the likely cause of any warning on its trajectory's energy.", "known_errors": ["Against 15 barriers of small molecules on Ru, Rh, Ir and NiAl, derived from measurements (three are those of functionals that match molecular beams, one of them RPBE), the mean absolute error was 0.41 eV (46% of the mean size) in rev-vdW-DF2, 0.50 (55%) in r²SCAN+rVV10, 0.35 (39%) in optB88-vdW and 0.16 (18%) in RPBE. On average rev-vdW-DF2 put the 7 from the gas 0.56 eV (77%) too low, the 5 splittings on the surface 0.29 eV (31%) too low and the 3 recombinations 0.28 eV (22%) too high. In rev-vdW-DF2, 29 differences between them of over 0.2 eV (0.87 on average) were 58% off, and 86% had the right sign. So rev-vdW-DF2 missed our pass mark (0.2 eV and 25%, with differences under 50% off and 85% right in sign). RPBE met it. Trends between faces are barely tested. No measured case had a halogen, a precursor or a large ligand, or was on Mo or a silicide.", "No measured case had B, Si, P, a bare cluster or a C–C scission, and the error in an energy of formation grows with each atom.", "A random 162 steps were searched again on PET-MAD alone, about three times as hard and from another seed. In rev-vdW-DF2 its top was over 0.1 eV lower (about 14% of a typical barrier) in 24, and that much higher in 11. Only 10 of the lower ones were converged saddles that lead to the products, and those were at most 0.5 eV lower.", "As a test of the program alone, VASP made r²SCAN+rVV10 single points on the same structures for 1099 steps of smaller fragments without spin. Its barriers differed from our DFT code's by a mean 0.004 eV (0.6% of their mean size), and by at most 0.03."], "outcome": "In DFT a rough band between a minimum of the reactants and one of the products showed no saddle above both, so the top is the highest minimum on it.", "top_above_the_reactants_eV": {"rev-vdW-DF2": 0.0, "r²SCAN+rVV10": 0.0, "optB88-vdW": 0.0, "RPBE": 0.0, "range": "0.00 eV, of values near zero (0.00 eV without RPBE)"}, "reaction_energy_eV": {"rev-vdW-DF2": -1.41, "r²SCAN+rVV10": -1.59, "optB88-vdW": -1.4, "RPBE": -1.4, "range": "0.19 eV, 13% of their mean size (0.19 eV without RPBE)", "signs": "agree"}, "rates": {"about": "By transition-state theory, at kT/h over the highest in free energy of the top and the two sides, with no tunnelling, diffusion or count of equivalent paths. Where two fragments meet, a constant is per site, and is to be multiplied by both coverages. The adsorbate's atoms vibrate harmonically on a rigid slab, with imaginary modes and those under 50 cm⁻¹ raised to that, which understates the entropy of what is loosely bound.", "°C": [200, 300, 400], "forward": "In every method its free energy only falls, so it's at the theory's ceiling of kT/h, about 1e13 per s.", "backward": {"rev-vdW-DF2_zero_point_change_to_the_top_eV": 0.0, "rev-vdW-DF2_prefactor_over_the_top_at_300_°C_per_s": "2.6e+13", "log10_rate_constant_per_s": {"rev-vdW-DF2": [-1.7, 1.0, 3.0], "r²SCAN+rVV10": [-3.6, -0.6, 1.6], "optB88-vdW": [-1.5, 1.2, 3.1], "RPBE": [-1.6, 1.1, 3.0], "range": [2.1, 1.8, 1.5], "range_without_RPBE": [2.1, 1.8, 1.5]}}}, "in_rev-vdW-DF2": {"apart": {"P2*": "P to 3 Mo (×2)", "P*": "P to 4 Mo"}, "along_the_path": {"before": {"eV_against_the_top_on_the_structures_mesh": 0.0, "parting_P1–P2_Å": 2.25, "bonded": "P to 3 Mo (×2)"}, "top": {"eV_against_the_top_on_the_structures_mesh": 0.0, "parting_P1–P2_Å": 2.25, "bonded": "P to 3 Mo (×2)"}, "after": {"eV_against_the_top_on_the_structures_mesh": -0.88, "parting_P1–P2_Å": 3.32, "bonded": "P to 4 Mo (×2)"}}, "at_the_top": {"bonds_to_the_slab_Å": {"P1–Mo(s)": [2.42, 2.44, 2.99], "P2–Mo(s)": [2.42, 2.44, 2.95]}, "own_bonds_Å": {"P1–P2": 2.25}, "bader_charge_e": -0.95, "bader_charges_e": {"P1": -0.47, "P2": -0.48}, "work_function_eV": {"clean": 4.84, "with_it": 5.0}, "d_band_centre_of_the_bonded_atoms_when_clean_eV": -0.21, "largest_move_of_a_slab_atom_Å": 0.12, "wavenumbers_cm-1": "26i 155 213 296 300 345", "structure_Å": "P1 0.00 0.00 1.99; P2 1.12 -1.96 1.98; Mo(s) -0.38 -2.28 0.09; Mo(s) -1.38 0.31 0.02; Mo(s) 1.50 0.28 0.09; Mo(s) 2.49 -2.31 0.02"}}, "run_times": ["a search for a fragment's poses with the learned potential PET-MAD (66 atoms): 71 s on 16 vCPUs (AMD EPYC).", "a search for a step's saddles with the learned potential PET-MAD (66 atoms): 251 s on 16 vCPUs (Intel Xeon).", "rev-vdW-DF2 search for a saddle and its ends in our DFT code, with the learned potential PET-MAD choosing the steps (66 atoms): 1,197 s on 16 vCPUs (Intel Xeon).", "rev-vdW-DF2 relaxation of a slab in our DFT code (64 atoms): 29 s on 16 vCPUs (AMD EPYC).", "rev-vdW-DF2 single point on a slab in our DFT code, with a search for lower electronic states, 3 runs (64 to 66 atoms): 19 to 304 s each on 16 vCPUs (AMD EPYC).", "r²SCAN+rVV10 single point on a slab in our DFT code, with a search for lower electronic states, 2 runs (64 to 66 atoms): 123 to 157 s each on 16 vCPUs (AMD EPYC).", "optB88-vdW single point on a slab in our DFT code, with a search for lower electronic states, 2 runs (64 to 66 atoms): 37 to 65 s each on 16 vCPUs (AMD EPYC).", "RPBE single point on a slab in our DFT code, with a search for lower electronic states, 2 runs (64 to 66 atoms): 32 to 34 s each on 16 vCPUs (AMD EPYC).", "searches for saddles and their ends with a learned potential, and not DFT (66 atoms): 17 s on one shared H100.", "rev-vdW-DF2 force constants of an adsorbate by finite differences in our DFT code (66 atoms): 348 s on 16 vCPUs (Intel Xeon)."]}